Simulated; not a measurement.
{"formula": "Au2PdIn", "space_group": "F-43m", "property": "relaxed structure and formation energy", "method": {"name": "r²SCAN", "program": "dft", "known_error": "On alloys and other crystals with few anions or none in our tests, it missed measured formation enthalpies by 0.05 eV per atom and volumes by 1.5% on average. Its competing phases and elements may have used any of our builds. Put on one zero, their energies agreed within 0.13 meV per atom in nine of ten, but about one magnetic run in fifty ended in another state."}, "notes": ["A learned potential took the relaxation's first steps, and DFT finished it. No distortion of lower symmetry was looked for, except any that an order of spins or orbitals brings, so the crystal may be unstable against one.", "The values with spin–orbit coupling rest on a further run, with no atom moved. All the others leave it out.", "The hull is built from a list of measured and predicted phases of these elements, in the same method. Most of those were relaxed by a learned potential and then loosely by DFT, which in a few left the potential's cell as it was.", "In our tests the cohesive energies of 22 transition metals missed by 0.4 eV per atom on average, and a compound carries its elements' errors in proportion.", "The states at the Fermi level are averaged over about 0.1 eV.", "A label such as Au1 counts that element's sites, in the structure's order.", "The formation energy is relative to fcc Au, fcc Pd (ferromagnetic in r²SCAN, unlike the real metal; the moments lower that metal by about 10 meV per Pd atom) and tetragonal In."], "structure": {"cell": {"a": 6.544}, "sites": [["Au", "4a", 0, 0, 0], ["Au", "4c", 0.25, 0.25, 0.25], ["Pd", "4b", 0.5, 0.5, 0.5], ["In", "4d", 0.75, 0.75, 0.75]], "relaxed_in": "r²SCAN", "before_relaxation": {"source": "a calculated one from the Open Quantum Materials Database", "space_group": "F-43m", "cell": {"a": 6.605}, "sites": [["Au", "4a", 0, 0, 0], ["Au", "4c", 0.25, 0.25, 0.25], ["Pd", "4b", 0.5, 0.5, 0.5], ["In", "4d", 0.75, 0.75, 0.75]]}}, "values": {"formation_energy_eV_per_atom": -0.278, "energy_above_hull_meV_per_atom": 34, "cohesive_energy_eV_per_atom": 3.61, "band_gap_eV": 0.0, "states_at_fermi_level_per_eV_per_atom": 0.31, "unenhanced_sommerfeld_coefficient_mJ_per_K2_per_mol_of_atoms": 0.73, "density_g_per_cm3": 14.58, "volume_Å3_per_atom": 17.51, "magnetic_order": "none", "formation_energy_with_spin_orbit_eV_per_atom": -0.279, "band_gap_with_spin_orbit_eV": 0.0, "states_at_fermi_level_with_spin_orbit_per_eV_per_atom": 0.32, "dimensions_of_bonding": 3, "is_polar": false, "nearest_neighbours_Å": {"Au–Au": 2.83, "Au–In": 2.83, "Au–Pd": 2.83}, "neighbours": {"Au1": "4 Au at 2.83 Å, 4 In at 2.83 Å and 6 Pd at 3.27 Å", "Au2": "4 Pd at 2.83 Å, 4 Au at 2.83 Å and 6 In at 3.27 Å", "Pd": "10 Au (4 at 2.83 and 6 at 3.27 Å) and 4 In at 2.83 Å", "In": "10 Au (4 at 2.83 and 6 at 3.27 Å) and 4 Pd at 2.83 Å"}, "lowest_mixture_of_other_formulas": [{"formula": "PdAu3In", "space_group": "Cmcm", "share_of_atoms": 0.625, "formation_energy_eV_per_atom": -0.251, "structure_is_from": "Alexandria"}, {"formula": "Pd2AuIn", "space_group": "P4/mmm", "share_of_atoms": 0.25, "formation_energy_eV_per_atom": -0.478, "structure_is_from": "OQMD"}, {"formula": "AuIn", "space_group": "Cmcm", "share_of_atoms": 0.125, "formation_energy_eV_per_atom": -0.28, "structure_is_from": "our own calculations"}], "energy_above_that_mixture_meV_per_atom": 34}, "notes_on_the_results": {"notes": ["Another structure of this formula, one from Alexandria in space group P4/mmm, lies 31 meV per atom below the crystal. That structure has a formation energy of −0.309 eV per atom and 17.5 Å³ per atom, and is listed with 4 atoms in its primitive cell. On its own mesh of k-points, that structure's gap is zero in r²SCAN.", "No lower state came from starting with parallel spins."]}, "run_times": {"relaxation_and_ground_state": ["The learned potential PET-MAD, first guess at the structure, which DFT may not use (4 atoms): 13 s on 4 vCPUs (AMD EPYC).", "r²SCAN single point, 4 runs (4 atoms): from 6 s (5×5×5 k-mesh, spin-polarised) to 7 s (8×8×8 k-mesh, light settings) on 4 vCPUs (Intel Xeon), summing to 26 s.", "r²SCAN relaxation, 2 runs (4 atoms, 4 steps): 13 s (8×8×8 k-mesh) and 29 s (15×15×15 k-mesh) on 4 vCPUs (Intel Xeon).", "r²SCAN single point with band energies (4 atoms, 9×9×9 k-mesh, bands at 108 k-points): 14 s on 4 vCPUs (Intel Xeon).", "r²SCAN single point with density of states (4 atoms, 2,000 k-points): 16 s on 4 vCPUs (Intel Xeon).", "r²SCAN+SOC single point with density of states (4 atoms, 2,000 k-points): 21 s on 16 vCPUs (Intel Xeon).", "Together these used 13 vCPU-minutes."]}}